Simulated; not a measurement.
{"formula": "Cs2KYCl6", "space_group": "P2_1/c", "property": "band gap", "method": {"name": "HSE06, without phonons or spin–orbit coupling, but for the values that name the coupling", "program": "dft"}, "notes": ["Coordinates of k are in the reciprocal axes of the conventional cell."], "caution": "The crystal's structure or ground state is in some doubt; see the notes after the results.", "values": {"band_gap_eV": 6.75, "gap_type": "indirect", "valence_top_at": "zone-boundary point k = (0.5, 0.5, −0.5)", "conduction_bottom_at": "Γ", "least_direct_gap_eV": 6.78, "least_direct_gap_at": "Γ", "band_gap_with_spin_orbit_eV": 6.73}, "structure": {"cell": {"a": 7.731, "b": 7.849, "c": 13.54, "beta": 124.96}, "sites": [["Cs", "4e", 0.2602, 0.0435, 0.7501], ["K", "2a", 0, 0, 0], ["Y", "2d", 0.5, 0, 0.5], ["Cl", "4e", 0.2096, 0.0063, 0.2665], ["Cl", "4e", 0.2542, 0.6911, 0.0301], ["Cl", "4e", 0.339, 0.2244, 0.0283]], "relaxed_in": "r²SCAN+rVV10", "starting_structure": "a calculated one from the Alexandria database"}, "ground_state": {"method": "r²SCAN+rVV10", "program": "dft", "energy_above_hull_meV_per_atom": 2, "band_gap_eV": 5.81, "magnetic_order": "none"}, "notes_on_the_results": {"notes": ["The gap with spin–orbit coupling is HSE06's, less the 0.02 eV that the coupling takes from the gap in r²SCAN on this structure.", "The remaining notes are on the crystal's structure and ground state.", "Learned potentials relaxed some other structures of this formula and put them higher, and DFT didn't calculate them, so one may still be lower."], "on_the_method": {"known_error": "In our tests on 19 halides to which it gave over 6 eV, HSE06 was 2 eV narrower than the measured gap on average."}}, "run_times": {"this_property": ["HSE06 single point with band energies (20 atoms, 8 k-points, bands at 5 k-points): 33 s on 16 vCPUs (Intel Xeon).", "r²SCAN single point (20 atoms, 18 k-points): 15 s on 4 vCPUs (Intel Xeon).", "r²SCAN single point (20 atoms, 75 k-points): 17 s on 16 vCPUs (Intel Xeon).", "r²SCAN single point with band energies, 2 runs (20 atoms, 18 k-points): 14 s (bands at 30 k-points) and 20 s (bands at 67 k-points) on 16 vCPUs (Intel Xeon).", "r²SCAN+SOC single point with band energies (20 atoms, 18 k-points, with a search for the band edges over many further k-points): 43 s on 16 vCPUs (Intel Xeon).", "Together these used 35 vCPU-minutes.", "Of these, the runs added for a study of the band edges with spin–orbit coupling (methods run: r²SCAN, r²SCAN+SOC) used 26 vCPU-minutes.", "A calculation may also rest on runs that weren't added for it."]}}